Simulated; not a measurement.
{"formula": "MgInVCl6", "space_group": "C2", "property": "band gap", "method": {"name": "HSE06, without phonons or spin–orbit coupling", "program": "dft", "known_error": "In our tests on 44 magnetic insulators of 3d metals, HSE06 missed the measured gap, mostly an edge of absorption, by 0.7 eV on average, and was usually too wide."}, "notes": ["The least direct gap is taken within one spin.", "HSE06 can hold up moments and open a false gap in a compound that is really a metal, as many with one d electron or a mixed valence are.", "HSE06 with spin–orbit coupling isn't set up here for magnets.", "Spin–orbit coupling, which is left out, may change this gap.", "Coordinates of k are in the reciprocal axes of the conventional cell.", "The remaining notes are on the crystal's structure and ground state.", "r²SCAN+U+rVV10 can choose the wrong magnetic order, or give one to a crystal that really has none.", "With a U, an order of the d orbitals can distort a crystal far more than it really does."], "caution": "The crystal's structure or ground state is in some doubt; see the notes after the results.", "structure": {"cell": {"a": 6.367, "b": 10.983, "c": 6.761, "beta": 90.81}, "sites": [["Mg", "2a", 0, 0, 0], ["In", "2b", 0, 0.3315, 0.5], ["V", "2a", 0, 0.6644, 0], ["Cl", "4c", 0.1247, 0.8274, 0.2082], ["Cl", "4c", 0.1798, 0.5227, 0.2069], ["Cl", "4c", 0.1943, 0.1507, 0.2057]], "relaxed_in": "r²SCAN+U+rVV10 (U = 1 eV on V)", "starting_structure": "a calculated one from the Alexandria database"}, "values": {"band_gap_eV": 1.6, "gap_type": "indirect", "valence_top_at": "zone-boundary point k = (0, 0, 0.5)", "conduction_bottom_at": "zone-boundary point k = (0, 1, 0.5)", "least_direct_gap_eV": 1.72, "least_direct_gap_at": "zone-boundary point k = (0, 0, 0.5)", "band_gap_with_spin_orbit_eV": null, "sizes_of_the_largest_moments_within_atomic_spheres_μB": {"V": 1.76}}, "ground_state": {"method": "r²SCAN+U+rVV10", "program": "dft", "energy_above_hull_meV_per_atom": 97, "band_gap_eV": 0.65, "magnetic_order": "ferromagnetic", "kind_of_order_is_decided_in_this_method": false}, "notes_on_the_results": {"notes": ["Both edges belong to the majority spin.", "The remaining notes are on the crystal's structure and ground state.", "The crystal's relaxation began in space group P312 with 9 atoms in the primitive cell, and didn't keep that symmetry.", "The magnetic order is undecided, since the lowest states are too close to rank with confidence.", "The gap depends on the order: in r²SCAN+U+rVV10 and on the same k-points, another state, with opposed spins and no net moment, has a gap that is 0.09 eV wider."]}, "run_times": {"this_property": ["HSE06 single point with band energies (9 atoms, 32 k-points, bands at 3 k-points, spin-polarised): 42 s on 16 vCPUs (Intel Xeon)."]}}